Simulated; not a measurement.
{"formula": "Y12Pd6Bi", "space_group": "Im-3", "property": "orbital make-up of the electronic states", "method": {"name": "r²SCAN, with Löwdin's projections of the states", "program": "our DFT code", "known_error": "In our tests on 61 crystals, our DFT code and VASP agreed within 0.05 eV on a centre and 1 point on a share nine times in ten, but another choice of orbitals often changes a share by 10 to 60% of itself, and typically moves a centre by 0.1 eV, or by 0.3 for an early metal's d and 0.7 for a metal's p."}, "notes": ["Our DFT code projects the states on free atoms' orbitals, made orthogonal by Löwdin's method, and our own script averages over energy, so counts and shares are approximate.", "A shell's centre is the mean energy of the middle 80% of its filled states, over all its element's atoms, and its marks are the means around their 10% and 90% points. Its count includes its share of the bonds, so a formally empty shell has one too.", "Energies are from the Fermi level, and states are counted down to −12 eV, or −17 for Y 4d, Bi 6s and Bi 6p. A shell may have gaps between its marks, so its centre is a mean and needn't be a level. Weight in a distant band can pull a mark far out, and the centre too.", "Densities of states are of both spins, and are converged to about 5%, except beside narrow peaks and in dips. Those at the Fermi level are averaged over about 0.1 eV, so beside a steep edge they take in its tail.", "The rest of the states lies in shells that aren't named, such as most elements' outer s, or in no orbital, as between the atoms. Most metals' empty p shells aren't projected on, so their neighbours' counts and shares take in part of that weight.", "The d shell of Y is wide enough to take in part of the neighbours' states, so its weight in the filled states and at the Fermi level can be too high.", "These states are calculated without spin–orbit coupling, which would split Bi 6p."], "structure": {"cell": {"a": 10.02}, "sites": [["Y", "24g", 0, 0.1849, 0.3022], ["Pd", "12e", 0.1358, 0, 0.5], ["Bi", "2a", 0, 0, 0]], "relaxed_in": "r²SCAN", "starting_structure": "a calculated one from the Alexandria database"}, "values": {"filled_shells": {"Y 4d": {"electrons_per_atom": 2.0, "centre_eV": -1.64, "lower_mark_eV": -4.1, "upper_mark_eV": -0.2}, "Pd 4d": {"electrons_per_atom": 9.2, "centre_eV": -3.66, "lower_mark_eV": -4.5, "upper_mark_eV": -2.8}, "Bi 6s": {"electrons_per_atom": 1.7, "centre_eV": -11.43, "lower_mark_eV": -11.5, "upper_mark_eV": -10.5}, "Bi 6p": {"electrons_per_atom": 3.9, "centre_eV": -3.1, "lower_mark_eV": -4.3, "upper_mark_eV": -1.5}}, "states_at_the_fermi_level_per_eV_per_atom": 0.53, "mean_states_per_eV_per_atom_in_ranges_from_the_fermi_level": {"−1.5 to 0 eV": 0.69, "−0.3 to 0 eV": 0.95, "0 to 0.3 eV": 0.46, "0 to 1.5 eV": 1.0}, "shares_at_the_fermi_level_percent": {"Y 4d": 68, "Pd 4d": 4, "Bi 6p": 2, "the rest": 25}, "states_at_the_fermi_level_per_eV_per_atom_of_its_element": {"Y 4d": 0.58, "Pd 4d": 0.075, "Bi 6s": 0.032, "Bi 6p": 0.22}}, "ground_state": {"method": "r²SCAN", "program": "our DFT code", "energy_above_hull_meV_per_atom": 24, "magnetic_order": "none"}, "notes_on_the_results": {"notes": ["Within 1.5 eV of the Fermi level the density of states, per eV and atom and averaged over about 0.1 eV, is highest (1.67) at +0.90 eV. It stays above half of that from +0.48 to +1.48 eV. Within 1.5 eV of the Fermi level it is lowest (0.26) at +0.30 eV."]}, "run_times": {"this_property": ["Our DFT code, r²SCAN single point with density of states (19 atoms, 5×5×5 k-mesh, 10×10×10 k-mesh for the density of states): 41 s on 16 vCPUs (Intel Xeon)."]}}